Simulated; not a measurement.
{"formula": "Ag2Cr2O7", "space_group": "C2/m", "property": "refractive index and optical absorption", "method": {"name": "r²SCAN by independent particles, moved to HSE06's gap, without excitons, local fields, phonons or spin–orbit coupling", "program": "dft", "known_error": "In our tests on 54 crystals with direct gaps over 1.2 eV, it missed the refractive index measured below the gap by 3% on average, while Abbe numbers were about a quarter too high, and absorption near the edge was often only half the measured."}, "notes": ["The onsets share the error of HSE06's gap. In our tests on eight compounds of Cr, Fe, Co or Ni without moments, HSE06's gap was always wider than the measured one, by 0.5 to 2.3 eV, about as much as it lay above plain r²SCAN's.", "Coordinates of k are in the reciprocal axes of the conventional cell.", "The remaining notes are on the crystal's structure and ground state.", "The gap in r²SCAN is typically 20 to 30% too narrow, by our tests."], "caution": "The crystal's structure or ground state is in some doubt; see the notes after the results.", "values": {"refractive_index_at_long_wavelengths": 2.59, "electronic_permittivity": 6.69, "refractive_index_at_589_nm": 3.52, "refractive_index_at_589_nm_by_polarisation": {"along a": 2.84, "along b": 3.78, "perpendicular to the ab plane": 3.85}, "birefringence_at_long_wavelengths": 0.36, "birefringence_at_589_nm": 1.013, "abbe_number": null, "onset_of_direct_absorption_at_1_per_μm_eV": 2.14, "onset_above_band_gap_eV": 0.16, "onset_of_direct_absorption_at_10_per_μm_eV": 2.19, "direct_absorption_at_589_nm_per_μm": 0, "efficiency_of_an_ideal_solar_cell_0.5_μm_thick_by_direct_absorption_percent": 18.0}, "structure": {"cell": {"a": 7.337, "b": 9.063, "c": 4.885, "beta": 103.05}, "sites": [["Ag", "4g", 0, 0.3042, 0], ["Cr", "4i", 0.2157, 0, 0.4097], ["O", "2c", 0, 0, 0.5], ["O", "4i", 0.3775, 0, 0.6987], ["O", "8j", 0.23, 0.147, 0.2245]], "relaxed_in": "r²SCAN", "starting_structure": "a calculated one from the Alexandria database"}, "ground_state": {"method": "r²SCAN", "program": "dft", "energy_above_hull_meV_per_atom": 0, "magnetic_order": "none"}, "notes_on_the_results": {"notes": ["Every transition is moved up by 0.89 eV, which makes the least direct gap 2.14 eV, as in HSE06. The band gap in HSE06 is 1.99 eV, and without phonons nothing is absorbed between the two.", "The transition across r²SCAN's least direct gap, at a point near k = (0.51, 0.36, −0.23), is weak: its Kane energy 2|p|²/m is 0.24 eV, as a mean over polarisations. No transition at that point up to 3.0 eV higher has a mean Kane energy of 1 eV. But absorption is strong just above that gap, so the transition across the least direct gap doesn't describe the edge.", "The polarisations' onsets lie close together: their spread, from where one reaches 1 per μm to where all do, is 0.04 eV.", "Up to 9 eV, the mean ε₂, smoothed by 0.1 eV, has peaks of 7.6 at 3.1 eV, 5.6 at 4.7 eV, 5.5 at 5.8 eV and 3.8 at 7.7 eV.", "The mean index rises by 0.0430 from 656 to 486 nm, for an Abbe number of 59.1, which doesn't count, since the crystal absorbs at or near those wavelengths.", "Sunlight (AM1.5G) offers 14.9 mA/cm² above the band gap of 1.99 eV, of which a film 500 nm thick on a mirror, with no reflection at its front, absorbs 11.6 by direct transitions. With only the radiative loss of a perfect absorber with that gap, a film's efficiency would be 18.0%.", "The remaining notes are on the crystal's structure and ground state.", "The crystal's relaxation moved far from the starting structure.", "The crystal's relaxation began in space group C2/c with 22 atoms in the primitive cell, and ended within 0.03 Å of the higher symmetry of space group C2/m."]}, "run_times": {"this_property": ["HSE06 single point with band energies (11 atoms, 96 k-points, bands at 4 k-points): 21 s on 16 vCPUs (AMD EPYC).", "r²SCAN single point with independent-particle optics (11 atoms, 120 k-points, 60-point k-mesh for the optics, 99 bands, k·p interpolation between the k-points): 47 s on 4 vCPUs (AMD EPYC).", "r²SCAN single point with independent-particle optics (11 atoms, 120 k-points, 1 k-point for the optics, 25 empty bands): 14 s on 4 vCPUs (AMD EPYC).", "Together these used 9.7 vCPU-minutes."]}}